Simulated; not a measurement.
{"formula": "TiNbVSn", "space_group": "F-43m", "property": "relaxed structure and formation energy", "method": {"name": "r²SCAN", "program": "dft", "known_error": "On magnetic metals in our tests, it missed measured formation enthalpies by 0.08 eV per atom and volumes by 2% on average. Its competing phases and elements may have used any of our builds. Put on one zero, their energies agreed within 0.13 meV per atom in nine of ten, but about one magnetic run in fifty ended in another state."}, "notes": ["A learned potential took the relaxation's first steps, and DFT finished it. No distortion of lower symmetry was looked for, except any that an order of spins or orbitals brings, so the crystal may be unstable against one.", "The values with spin–orbit coupling rest on a further run, with no atom moved and the spins started along c. All the others leave it out.", "The hull is built from a list of measured and predicted phases of these elements, in the same method. Most of those were relaxed by a learned potential and then loosely by DFT, which in a few left the potential's cell as it was.", "In our tests the cohesive energies of 22 transition metals missed by 0.4 eV per atom on average, and a compound carries its elements' errors in proportion.", "Our list of phases has no other structure of this formula, so none was compared.", "r²SCAN can give a metal moments that are too large, or that the real one lacks, and can choose the wrong order."], "caution": "Some of these results are doubtful; see the notes after them.", "values": {"formation_energy_eV_per_atom": -0.264, "energy_above_hull_meV_per_atom": 42, "cohesive_energy_eV_per_atom": 5.03, "band_gap_eV": 0.0, "states_at_fermi_level_per_eV_per_atom": 0.08, "unenhanced_sommerfeld_coefficient_mJ_per_K2_per_mol_of_atoms": 0.18, "density_g_per_cm3": 7.44, "volume_Å3_per_atom": 17.33, "magnetic_order": "ferrimagnetic", "kind_of_order_is_decided_in_this_method": true, "net_moment_μB_per_formula_unit": 0.0, "formation_energy_with_spin_orbit_eV_per_atom": -0.263, "band_gap_with_spin_orbit_eV": 0.0, "states_at_fermi_level_with_spin_orbit_per_eV_per_atom": 0.08, "dimensions_of_bonding": 3, "is_polar": false, "nearest_neighbours_Å": {"Nb–V": 2.82, "Ti–Nb": 2.82, "V–Sn": 2.82}, "neighbours": {"Ti": "4 Nb at 2.82 Å, 4 Sn at 2.82 Å and 6 V at 3.26 Å", "Nb": "4 Ti at 2.82 Å, 4 V at 2.82 Å and 6 Sn at 3.26 Å", "V": "4 Nb at 2.82 Å, 4 Sn at 2.82 Å and 6 Ti at 3.26 Å", "Sn": "4 V at 2.82 Å, 4 Ti at 2.82 Å and 6 Nb at 3.26 Å"}, "lowest_mixture_of_other_formulas": [{"formula": "TiV2Sn", "space_group": "Fm-3m", "share_of_atoms": 0.5, "formation_energy_eV_per_atom": -0.32, "structure_is_from": "our own calculations"}, {"formula": "Nb3Sn", "space_group": "Pm-3n", "share_of_atoms": 0.25, "formation_energy_eV_per_atom": -0.226, "structure_is_from": "the Materials Project"}, {"formula": "Ti2NbSn", "space_group": "Cmcm", "share_of_atoms": 0.25, "formation_energy_eV_per_atom": -0.358, "structure_is_from": "OQMD"}], "energy_above_that_mixture_meV_per_atom": 42}, "structure": {"cell": {"a": 6.521}, "sites": [["Ti", "4a", 0, 0, 0], ["Nb", "4c", 0.25, 0.25, 0.25], ["V", "4b", 0.5, 0.5, 0.5], ["Sn", "4d", 0.75, 0.75, 0.75]], "relaxed_in": "r²SCAN", "before_relaxation": {"source": "a calculated one from the Alexandria database", "space_group": "F-43m", "cell": {"a": 6.511}, "sites": [["Ti", "4a", 0, 0, 0], ["Nb", "4c", 0.25, 0.25, 0.25], ["V", "4b", 0.5, 0.5, 0.5], ["Sn", "4d", 0.75, 0.75, 0.75]]}}, "notes_on_the_results": {"notes": ["The states at the Fermi level are averaged over about 0.1 eV. Its bands overlap so little that this average may be what gives it most of them, so they and the Sommerfeld coefficient are only rough.", "The formation energy is relative to ω-Ti (lower in r²SCAN than its usual form), bcc Nb, bcc V and grey Sn.", "Any gap is under 0.05 eV, as the valence and conduction bands touch or nearly do. They are at most 0.01 eV apart.", "With spin–orbit coupling any gap is at most 0.02 eV."]}, "run_times": {"relaxation_and_ground_state": ["The learned potential PET-OMat, first guess at the structure, which DFT may not use (4 atoms): 7 s on 4 vCPUs (AMD EPYC).", "r²SCAN single point, 6 runs (spin-polarised): from 8 s (4 atoms, 6×6×6 k-mesh, light settings) to 85 s (16 atoms, 54 k-points, light settings) on 4 vCPUs (AMD EPYC), summing to 4.2 min.", "r²SCAN relaxation (4 atoms, 7×7×7 k-mesh, spin-polarised, 5 steps): 13 s on 4 vCPUs (AMD EPYC).", "r²SCAN single point, 8 runs: from 3 s (4 atoms, 6×6×6 k-mesh, light settings) to 15 s (8 atoms, 108 k-points, spin-polarised, light settings) on 4 vCPUs (AMD EPYC), summing to 67 s.", "r²SCAN single point with band energies, 8 runs (4 atoms, 8×8×8 k-mesh, spin-polarised): from 6 s (bands at 11 k-points) to 21 s (bands at 335 k-points) on 4 vCPUs (AMD EPYC), summing to 84 s.", "r²SCAN single point with density of states (4 atoms, 2,000 k-points, spin-polarised): 30 s on 4 vCPUs (AMD EPYC).", "r²SCAN+SOC single point with density of states (4 atoms, 2,000 k-points): 71 s on 16 vCPUs (AMD EPYC).", "r²SCAN+SOC single point with band energies (4 atoms, 2,000 k-points, bands at 15 k-points): 90 s on 4 vCPUs (AMD EPYC).", "Together these used 55 vCPU-minutes."]}}